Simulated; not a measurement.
{"formula": "Ti2GaN", "space_group": "P6_3/mmc", "property": "electric field gradients and quadrupole couplings", "method": {"name": "r²SCAN", "program": "dft", "known_error": "In our tests on 74 crystals, 83 quadrupole couplings of various elements lay typically 10% from the measured ones, and within 25% four times in five, though small ones can be far off."}, "notes": ["The gradients are for atoms at rest. Vzz is the tensor's principal value of largest size. A coupling is the size of eQVzz/h, for the isotope's tabulated quadrupole moment Q (Stone, IAEA, INDC(NDS)-0833, 2021)."], "caution": "Some of these results are doubtful; see the notes after them.", "structure": {"cell": {"a": 2.997, "c": 13.263}, "sites": [["Ti", "4f", "1/3", "2/3", 0.5869], ["Ga", "2c", "1/3", "2/3", 0.25], ["N", "2a", 0, 0, 0]], "relaxed_in": "r²SCAN", "starting_structure": "a calculated one from the Materials Project"}, "values": {"sites": {"Ti": {"Vzz_1e21_V_per_m2": 0.86, "asymmetry": 0.0, "isotope": "49Ti", "quadrupole_coupling_size_MHz": 5.15, "highest_NQR_line_MHz": 1.1}, "Ga": {"Vzz_1e21_V_per_m2": -14.7, "asymmetry": 0.0, "Vzz_axis": "along c", "isotope": "69Ga", "quadrupole_coupling_size_MHz": 60.6, "highest_NQR_line_MHz": 30.3}, "N": {"Vzz_1e21_V_per_m2": 0.16, "asymmetry": 0.0, "isotope": "14N", "quadrupole_coupling_size_MHz": 0.081, "highest_NQR_line_MHz": 0.061}}}, "ground_state": {"method": "r²SCAN", "program": "dft", "energy_above_hull_meV_per_atom": 0, "magnetic_order": "none"}, "notes_on_the_results": {"notes": ["By Löwdin's projections, Ga's p orbital along the axis of Vzz holds 1.08 electrons, and the two across it 0.67 each on average. These counts move charge from anions to cations, so they compare only between sites with like neighbours, and to about 0.03 electron. They can explain a change of tens of percent in a gradient, but no smaller one.", "At Ti and N, a coarser mesh of k-points may change the gradient by up to a quarter, or by 0.04 × 10²¹ V/m² where it is small."]}, "run_times": {"this_property": ["r²SCAN single point with electric field gradients (8 atoms, 5,103 k-points): 7 s on 16 vCPUs (AMD EPYC).", "r²SCAN single point with electric field gradients (8 atoms, 2,205 k-points): 9 s on 4 vCPUs (AMD EPYC).", "r²SCAN single point (8 atoms, 1,156 k-points): 7 s on 4 vCPUs (AMD EPYC).", "Together these used 2.9 vCPU-minutes."]}}